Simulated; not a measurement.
{"formula": "CaNb2O6", "space_group": "Pbcn", "property": "the cohesive energy", "method": {"name": "diffusion Monte Carlo on cohesion, starting from the crystal as relaxed in r²SCAN", "program": "QMCPACK 4.4.0; Quantum ESPRESSO 7.5", "as_run": ["QMCPACK calculated the energy by diffusion Monte Carlo, with the nodes of LDA's orbitals, for the structure that r²SCAN relaxed, and moved no atom."], "by_quantity": ["cohesive energy: diffusion Monte Carlo"], "in_general": "Fixed-node diffusion Monte Carlo on LDA's orbitals with ccECP pseudopotentials, extrapolated from two supercells and two time steps, without vibrations or spin–orbit coupling. In our tests this set-up missed twelve simple crystals' measurements without zero-point energy (Goldzak et al., 2022) by 0.05 eV per atom on average and 0.12 at most. r²SCAN's average was 0.06. This set-up missed some compounds of Ti or later groups' metals by up to 0.8. Quantum ESPRESSO gives the crystal's orbitals and size corrections, and QMCPACK its energy. The free atoms are QMCPACK's on PySCF's orbitals, or PySCF's alone for H, Li, Be, Na and Mg. Our own scripts extrapolate the energies.", "caveats": ["In our tests, compounds of Nb, Mo, Rh, Pd, W and Pt were bound too weakly, by up to 1.5 eV for each such atom, so the cohesive energy of CaNb₂O₆ may be up to 0.33 eV per atom too low, beyond its error.", "The error is that of the walks' statistics and of the extrapolation from two supercells to an endless crystal, with an allowance for the fixed nodes and the pseudopotentials. That allowance, 0.06 eV per atom, mostly cancels between two forms of one formula. But a run scatters by about 0.02, or about its statistical error where that is larger, and such scatter doesn't cancel."]}, "notes": ["QMCPACK calculated the energy by diffusion Monte Carlo, with the nodes of LDA's orbitals, for the structure that r²SCAN relaxed, and moved no atom.", "The error is that of the walks' statistics and of the extrapolation from two supercells to an endless crystal, with an allowance for the fixed nodes and the pseudopotentials. That allowance, 0.06 eV per atom, mostly cancels between two forms of one formula. But a run scatters by about 0.02, or about its statistical error where that is larger, and such scatter doesn't cancel. The statistical error is a chosen aim, which longer walks would lower."], "caution": "Some of these results are doubtful; see the notes after them.", "values": {"cohesive_energy_by_diffusion_Monte_Carlo_in_eV_per_atom": 6.65, "correction_by_diffusion_Monte_Carlo_to_the_cohesive_energy_in_eV_per_atom": null}, "structure": {"cell": {"a": 15.001, "b": 5.784, "c": 5.218}, "sites": [["Ca", "4c", 0, 0.2221, 0.25], ["Nb", "8d", 0.1651, 0.3138, 0.7009], ["O", "8d", 0.0884, 0.0986, 0.5954], ["O", "8d", 0.0997, 0.4304, 0.9916], ["O", "8d", 0.243, 0.3599, 0.3766]], "relaxed_in": "r²SCAN", "starting_structure": "a measured one from the Crystallography Open Database"}, "notes_on_the_results": {"notes": ["Cohesive energy by diffusion Monte Carlo: 6.65 ± 0.08 eV per atom, from free atoms with the same pseudopotentials, without zero-point motion.", "r²SCAN itself gives 6.68 eV per atom. The difference, −0.03, doesn't count as a correction, since this set-up may have a larger error for such a compound.", "The walks were in supercells of 36 and 108 atoms at a time step of 0.025 Ha⁻¹, and in the smaller at 0.05 too. Their cohesive energies were first corrected in LDA, by −0.010 and +0.001 eV per atom for their k-points, and by −0.224 and −0.075 for their size, after Kwee, Zhang and Krakauer (2008). The extrapolation to an endless crystal then changes the larger's by −0.002, and that to no time step by −0.040. The walks' statistics alone give an error of 0.045. In our tests, compounds of Nb, Mo, Rh, Pd, W and Pt were bound too weakly, by up to 1.5 eV for each such atom, so the cohesive energy of CaNb₂O₆ may be up to 0.33 eV per atom too low, beyond its error."], "on_the_method": {"uncertainty_of_the_calculation": {"cohesive energy": "0.08 eV per atom"}}}, "run_times": {"this_calculation": ["Quantum ESPRESSO, LDA ground states without and with the KZK finite-size correction (36 atoms, 32 k-points, 420 Ry cutoff): 1.7 h on 32 vCPUs (AMD EPYC)."]}}